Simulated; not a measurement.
{"formula": "Mg3ZrCu8", "space_group": "P3m1", "property": "Bader charges", "method": {"name": "r²SCAN, with Bader's analysis of the density", "program": "our DFT code", "known_error": "In our tests on over 100 crystals, our DFT code's and VASP's mean charges of an element differed by 0.01 e in the median, and by about 0.3 e at most, in perchlorates, where our DFT code's match a calculation with all the electrons."}, "notes": ["A Bader charge is not an oxidation state: in a salt it's usually smaller, and in an alloy it also counts how the atoms share the space.", "Our own script averages the atoms' charges, and gives any maximum of the density on a bond between two like atoms of a non-metal or metalloid to those atoms.", "Electrons between the atoms, as in an electride, count as an atom's unless the density has a maximum there."], "structure": {"cell": {"a": 4.944, "c": 8.031}, "sites": [["Mg", "1a", 0, 0, 0], ["Mg", "1a", 0, 0, 0.3709], ["Mg", "1b", "1/3", "2/3", 0.4815], ["Zr", "1b", "1/3", "2/3", 0.8635], ["Cu", "1c", "2/3", "1/3", 0.4318], ["Cu", "1c", "2/3", "1/3", 0.9299], ["Cu", "3d", 0.4984, 0.5016, 0.1785], ["Cu", "3d", 0.836, 0.164, 0.6798]], "relaxed_in": "r²SCAN", "starting_structure": "a calculated one from the Alexandria database"}, "values": {"mean_charges_e": {"Mg": 1.56, "Zr": 1.39, "Cu": -0.76}, "mean_basin_volumes_Å3": {"Mg": 6.1, "Zr": 15.6, "Cu": 17.0}}, "ground_state": {"method": "r²SCAN", "program": "our DFT code", "energy_above_hull_meV_per_atom": 3, "magnetic_order": "none"}, "run_times": {"this_property": ["Our DFT code, r²SCAN single point with Bader charges (12 atoms, 600 k-points): 73 s on 4 vCPUs (AMD EPYC)."]}}